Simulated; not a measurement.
{"compound": "OsOF5", "formula": "F5OOs", "g_per_mol": 301.2, "ligands_with_charges_guessed_from_their_bond_lengths": {"O": "[O-2], bound by 1 O", "F": "[F-], bound by 1 F"}, "crystal": "The start is a measured structure (Shorafa and Seppelt, 2006, doi:10.1021/ic0608290; COD 4332769). As it's used here, it's in Pna2_1 and is made of molecules, with 4 F5OOs in a primitive cell.", "method": "Plane-wave PAW DFT in VASP 6.6.1, at 520 eV, without spin–orbit coupling. rev-vdW-DF2 relaxed the crystal, with its cell and in its starting symmetry unless a mode at Γ proved clearly unstable, and the free molecule. r²SCAN-D4, r²SCAN+rVV10 and, in all but the dearest crystals, PBE0-D4 are single points on those structures. The compound is taken to stay this crystal and to evaporate whole: melting, other crystal forms, the loss of a ligand and decomposition weren't calculated, so a value doesn't show that it can be sublimed. Each molecule is in a cube that keeps it over 9 Å from its images, with a dipole correction. The crystal's k-mesh is 3×2×2 for its energies, in a primitive cell of 5.0×8.6×9.3 Å. PBE0's exact exchange is cut off at 7 Å in both phases. No larger or smaller molecule was tried in the vapour. Every method shares rev-vdW-DF2's harmonic vibrations. The crystal has no thermal expansion or disorder, which overstates the entropy of sublimation and the pressure. The gas is ideal, with one conformer and any mirror image. Above its melting point the real pressure is the liquid's, which is lower. The vibrations come from finite differences, of 0.007 Å in the gas and 0.007 Å in the crystal, in a cell of 112 atoms at one k-point, with Phonopy and no dipole–dipole correction. Imaginary modes count as real, and none as under 8 cm⁻¹.", "known_errors": ["In a check against measurements, rev-vdW-DF2 met our marks for enthalpies and temperatures, but missed our mark for changes between like compounds. They're mostly halides, carbonyls, cyclopentadienyls and β-diketonates, with no amide or alkoxide. Some vibrations, single points and gases' shapes were redone after its first scores.", "On 69 measured crystals the enthalpy's mean error was 13% in rev-vdW-DF2, 13% in r²SCAN-D4, 19% in r²SCAN+rVV10 and 11% in PBE0-D4, with biases of +8%, +3%, +17% and +3%. Part of that is the measurements', as two of one compound differ by 13% on average, in the 39 that have several. In rev-vdW-DF2 the change between 92 like pairs was off by 14 kJ/mol (81% of its mean size), with the right sign in 40 of the 53 changes of 10 kJ/mol or more.", "On 29, the kelvins at which a measured pressure is reached were off by 8%, 12%, 8% and 12%, in that order of methods, and the pressures by a mean 1.0, 1.6, 1.0 and 1.7 powers of ten. For the 16 metal-organics, hypothetical packings included, log10 of the calculated pressure over the measured one averaged +1.2, +1.9, +0.1 and +2.4, and 9 M(acac)3's entropies of sublimation were 12 to 20% too high, which r²SCAN+rVV10's high enthalpies offset.", "Hypothetical packings were off by 24% in 25 enthalpies and 15% in 6 temperatures, in rev-vdW-DF2. The worst temperature, ZrBr4's, was off by -44%.", "A second DFT program, our DFT code, repeated 44 early crystals' static energies on the same structures. It differed by a mean 1.5% in r²SCAN+rVV10, but was always lower in rev-vdW-DF2: by 4 to 7% for compounds with carbon, and by up to 18% for halides.", "In small crystals, 680 eV (six tested) or finer grids (five) moved the static energies by 0.6% at most. Another 3 Å on the least vacuum and the mesh's least repeat (eleven) moved them by up to 0.3%, or 2% in SbI3. A larger cell for the vibrations moved six crystals' entropies by up to 1.6%, and their lowest optical modes by up to 7%, but in 39 whose first cell had forces of over 0.04 eV/Å it moved the entropy by up to 6%, and in 17 of those a low mode by 10 to 58%. ", "For a random 30 early molecules of over 35 atoms, a longer search of the gas's shapes, from another seed, gained at most 0.6 kJ/mol (0.3% of the static energy). "], "spin": {"net_unpaired_electrons": "1", "about": "The lowest that was found in r²SCAN, for the molecule in its starting shape. It's held in both phases, with the crystal's molecules parallel.", "others_in_kJ_per_mol_above_it": {"3": 268}}, "sublimation": [{"change": "OsOF5, crystal → OsOF5, gas", "static_energy_kJ_per_mol": {"rev-vdW-DF2": 47.0, "r²SCAN-D4": 53.0, "r²SCAN+rVV10": 64.5, "PBE0-D4": 48.6, "range": "17.5 kJ/mol, 33% of their mean size"}, "enthalpy_at_298_K_kJ_per_mol": {"rev-vdW-DF2": 41.9, "r²SCAN-D4": 48.0, "r²SCAN+rVV10": 59.4, "PBE0-D4": 43.6, "range": "17.5 kJ/mol, 36% of their mean size"}, "entropy_at_298_K_and_1_bar_J_per_mol_K": 169, "zero_point_change_kJ_per_mol": -2.3}], "vapour_pressure_over_the_crystal": {"°C": [-125, -75, -25, 25], "log10_Pa": {"rev-vdW-DF2": [-1.2, 2.7, 5.0, 6.5], "r²SCAN-D4": [-3.3, 1.1, 3.7, 5.4], "r²SCAN+rVV10": [-7.4, -1.9, 1.3, 3.4], "PBE0-D4": [-1.8, 2.3, 4.7, 6.2], "range": [6.2, 4.6, 3.7, 3.1]}, "K_at_which_it_is_133_Pa_(1_Torr)": {"rev-vdW-DF2": 189, "r²SCAN-D4": 215, "r²SCAN+rVV10": 265, "PBE0-D4": 196, "range": "76 K, 35% of their mean size"}}, "parts_of_the_first_static_energy_kJ_per_mol": {"parting_the_rigid_molecules_in_rev-vdW-DF2": 47.4, "their_relaxing_in_the_gas_in_rev-vdW-DF2": -0.4, "the_D4_term_of_r²SCAN-D4": 23.5, "the_D4_term_of_PBE0-D4": 48.2}, "in_rev-vdW-DF2": {"mean_bonds_Å": {"measured": {"Os–O": 1.701, "Os–F": 1.842}, "relaxed_crystal": {"Os–O": 1.692, "Os–F": 1.885}, "gas": {"Os–O": 1.696, "Os–F": 1.881}}, "crystal": {"density_g_per_cm3": 5.055, "short_contacts_between_molecules_Å": {"F···F": 2.89, "F···O": 2.94, "Os···F": 3.52}, "lowest_optical_modes_at_Γ_cm-1": "27 34 34 35 39 41 53 55 55 57 64 67", "space_group": "Pna2_1", "hall_symbol": "P 2c -2n", "cell_Å_and_degrees": [9.3, 4.973, 8.559, 90.0, 90.0, 90.0], "fractional_sites": "Os 0.6296 0.0795 0.6662; F 0.7366 0.4001 0.6799; F 0.5024 0.2539 0.5288; F 0.5148 0.2334 0.8265; F 0.5012 0.7886 0.6803; F 0.7378 0.9371 0.8325; O 0.7325 0.9401 0.5248"}, "gas": {"OsOF5": {"search": "The learned potential OrbMol-v2 relaxed 8 shaken starts, with any groups turned, and no other isomer tried. DFT relaxed the shape that it has in the crystal's start, and the potential's lowest. They ended within 0.3 kJ/mol.", "ligand_atoms_at_bonding_distance": "Os has 5 F and 1 O", "dipole_D_in_r²SCAN": 1.61, "symmetry_within_0.3_Å": {"symmetry_number": 4}, "lowest_modes_cm-1": "154 154 197 241 271 271 274 327 327 604 615 668", "structure_Å": "Os -0.039 0.050 -0.026; F 1.326 0.222 -1.307; F 0.924 1.177 1.131; F 1.026 -1.332 0.691; F -1.225 -0.353 1.375; F -0.823 -1.308 -1.063; O -0.996 1.293 -0.671"}}}, "run_times": ["r²SCAN single point on a molecule, to choose its spin, in VASP, 2 runs (7 atoms): 69 to 199 s each on 16 vCPUs (Intel Xeon).", "rev-vdW-DF2 relaxation of a crystal and its cell in VASP (28 atoms): 571 s on 16 vCPUs (AMD EPYC).", "rev-vdW-DF2 force constants of a crystal by finite differences in VASP, 2 runs (112 atoms): 7,287 to 7,922 s each on 16 vCPUs (Intel Xeon).", "phonons and free energies from the force constants, in Phonopy (28 atoms): 2 s on 4 vCPUs (AMD EPYC).", "single points on a crystal, up to r²SCAN+rVV10, in VASP (28 atoms): 187 s on 16 vCPUs (AMD EPYC).", "single points on a crystal, up to PBE0, in VASP (28 atoms): 2,696 s on 16 vCPUs (Intel Xeon).", "rev-vdW-DF2 single point on a molecule in its crystal's shape, in VASP (7 atoms): 113 s on 16 vCPUs (AMD EPYC).", "a search of a molecule's shapes, with the learned potential OrbMol-v2 (7 atoms): 13 s on 8 vCPUs (Intel Xeon).", "rev-vdW-DF2 relaxation of a molecule in VASP, 2 runs (7 atoms): 519 to 696 s each on 16 vCPUs (AMD EPYC).", "rev-vdW-DF2 force constants of a molecule by finite differences in VASP (7 atoms): 952 s on 16 vCPUs (AMD EPYC).", "single points on a molecule, up to r²SCAN+rVV10, in VASP (7 atoms): 226 s on 16 vCPUs (Intel Xeon).", "single points on a molecule, up to PBE0, in VASP (7 atoms): 231 s on 16 vCPUs (Intel Xeon)."]}